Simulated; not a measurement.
{"formula": "KFeSeS", "space_group": "C2", "property": "magnetic ground state among collinear orders", "method": {"name": "r²SCAN+rVV10", "program": "dft", "known_error": "On insulators without a U in our tests, it told rightly whether a magnet has a net moment or is an antiferromagnet in 124 of 135, missed measured ordered moments by 0.4 μB on average, and gave an order to 9 of 22 that really have none. Its competing phases and elements may have used any of our builds. Put on one zero, their energies agreed within 0.13 meV per atom in nine of ten, but about one magnetic run in fifty ended in another state."}, "notes": ["The moments are spins alone, and a site's is that within a sphere whose radius is about 0.4 of its atom's shortest bond.", "A label such as Fe1 counts that element's sites, in the structure's order.", "Without a U, the gap in r²SCAN+rVV10 of a compound with moments on an open d shell can be several times too narrow."], "caution": "Some of these results are doubtful; see the notes after them.", "values": {"magnetic_order": "ferrimagnetic", "kind_of_order_is_decided_in_this_method": true, "net_moment_μB_per_formula_unit": 0.0, "site_moments_μB": {"Fe1": 3.23, "Fe2": -3.24}, "list_of_orders": [{"order": "the ground state's order (spins opposed in all of the Fe1–Fe2 pairs at 2.76 Å, all at 6.54 Å and all at 6.62 Å)", "energy_meV_per_magnetic_atom": -537}, {"order": "spins opposed in all of the Fe1–Fe2 pairs at 2.76 Å, all at 6.54 Å and none at 6.62 Å", "energy_meV_per_magnetic_atom": -535}, {"order": "spins opposed in all of the Fe1–Fe2 pairs at 2.76 Å, none at 6.54 Å and half at 6.62 Å", "energy_meV_per_magnetic_atom": -523}, {"order": "spins opposed in half of the Fe1–Fe2 pairs at 2.76 Å, half at 6.54 Å and all at 6.62 Å", "energy_meV_per_magnetic_atom": -191}, {"order": "parallel spins", "energy_meV_per_magnetic_atom": 0}]}, "structure": {"cell": {"a": 7.137, "b": 11.382, "c": 5.515, "beta": 113.65}, "sites": [["K", "2a", 0, 0, 0], ["K", "2b", 0, 0.28, 0.5], ["Fe", "2a", 0, 0.6421, 0], ["Fe", "2b", 0, 0.6496, 0.5], ["Se", "4c", 0.2063, 0.5268, 0.3624], ["S", "4c", 0.1923, 0.7521, 0.8565]], "relaxed_in": "r²SCAN+rVV10", "starting_structure": "a calculated one from the Materials Project"}, "ground_state": {"method": "r²SCAN+rVV10", "program": "dft", "energy_above_hull_meV_per_atom": 3}, "notes_on_the_results": {"notes": ["By their coarse meshes of k-points, the list's energies can be several meV off.", "Its opposed Fe moments are equal, as in an antiferromagnet, and it counts as ferrimagnetic only because no symmetry relates their sites. Spins are opposed in all of the Fe1–Fe2 pairs at 2.76 Å.", "This is the lowest state found from 21 collinear starts. The list's distances and energies, per Fe, are from rougher runs with fewer k-points, on one structure close to the final one. With the two compared states relaxed and with the full k-points, this state lies 520 meV per Fe below parallel spins. The list leaves out further states, from +100 up. In the list, the state at 0 is a metal.", "Parallel spins stay a metal, where this order has a gap. They may have missed a filling of the orbitals that would give them one too, so the difference between the two may not be a coupling of the spins."]}}